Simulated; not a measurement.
{"subject": "ZnO with S on 1.39% of the O sites (5.9×10²⁰ cm⁻³)", "series": ["Dopants on 1.39% of the O sites of ZnO (5.9×10²⁰ cm⁻³)", "S on O in ZnO"], "host": {"name": "ZnO", "space_group": "P6_3mc", "conventional_vectors_ang": {"a": [3.235, 0.0, 0.0], "b": [-1.618, 2.802, 0.0], "c": [0.0, 0.0, 5.212]}, "about": "Its lattice was relaxed beforehand in our DFT code, with r²SCAN.", "conduction_edge_at": "Γ", "valence_edge_at": "Γ"}, "cell": {"about": "One neutral dopant in a periodic cell with the undoped lattice, so the dopants form an ordered array, all of them substitutional, with no pairs, clusters or compensating defects. It doesn't show whether so much can be dissolved, or how much of it would be active in a real sample. In particular, one neutral dopant can't form a negative DX centre by taking another's electron.", "formula": "Zn72O71S", "nearest_dopants_apart_ang": 11.2, "vectors_ang": [[-9.706, -5.604, 0.0], [-9.706, 5.604, 0.0], [0.0, 0.0, -15.635]]}, "structure": {"method": "r²SCAN in VASP 6.6.1 (our patched build), on a k-mesh of 3×3×3, through Γ, with our own optimiser. PBEsol first relaxed 6 starts with no symmetry in a cell of 72 atoms: the dopant on its site, with its neighbours moved out or in, with a bond broken in either of two ways, and shaken. r²SCAN then relaxed the lowest few there, each with the symmetry that it nearly had, and the best once more with no symmetry and a bond stretched. The lowest, and up to three others that might be lower at this concentration, were then relaxed in this cell. A form with less symmetry is taken only if it's lower by about 0.03 eV. In r²SCAN, a dopant whose valence differs from the replaced atom's began with a moment, and unless one is given lost it, or was lower without it. A hybrid's own relaxation, which wasn't run, might trap a carrier that this leaves free.", "site": "O site, beside 4 Zn", "point_group": "3m", "keeps_the_site's_symmetry": true, "dopant's_move_ang": 0.02, "bonds_ang": ["Zn 2.237", "Zn 2.237", "Zn 2.237", "Zn 2.253"], "the_replaced_atom's_bonds_ang": ["Zn 1.971", "Zn 1.971", "Zn 1.971", "Zn 1.978"], "atoms_near_the_dopant_ang": ["S 0.000 0.000 0.000", "Zn -1.828 -1.055 0.741", "Zn 0.000 2.110 0.741", "Zn 1.828 -1.055 0.741", "Zn 0.000 0.000 -2.253", "Zn 0.000 0.000 3.204", "O -1.659 -0.958 -2.683", "O 0.000 1.915 -2.683", "O 1.659 -0.958 -2.683", "O -1.660 -0.958 2.699", "O 0.000 1.916 2.699", "O 1.659 -0.958 2.699", "O -3.316 -0.014 0.017", "O 1.670 -2.865 0.017", "O -1.670 -2.865 0.017", "O 1.646 2.879 0.017", "O -1.646 2.879 0.017", "O 3.316 -0.014 0.017", "Zn 0.000 -3.699 0.641", "Zn 3.203 1.849 0.641", "Zn -3.203 1.849 0.641", "Zn -3.229 -0.015 -1.963", "Zn 1.628 -2.789 -1.963", "Zn -1.628 -2.789 -1.963", "Zn 1.602 2.804 -1.963", "Zn -1.602 2.804 -1.963", "Zn 3.229 -0.015 -1.963"]}, "lattice_strain": {"method": "r²SCAN in VASP 6.6.1 (our patched build): the doped cell's stress, less the undoped cell's and corrected for the plane waves' cutoff and the forces left on its atoms, over the host's stiffness. This is the strain that would free the cell, to first order, averaged over the dopant's orientations. It includes the free carriers' own effect. The bands below are at the undoped lattice, and the gap's further change is the undoped host's under this strain, in r²SCAN.", "known_error": "Against measured lattices, for 17 dopants in Si, Ge, diamond, GaAs, GaSb and two oxides, the median error in the strain over the dopants' density was 0.25 Å³, or 9%, with every sign right, which passed our check. In those oxides, Nb's in SrTiO₃ was 1% too large, and Sn's in In₂O₃ 37% too small. It has no layered host.", "mean_linear_strain_percent": 0.228, "by_axis_percent": {"across c": 0.207, "along c": 0.269}, "linear_strain_over_the_dopants'_density_ang3": 3.87, "gap's_further_change_eV": -0.011}, "bands": {"method": "Each method is a self-consistent run in VASP 6.6.1 (our patched build) on the structure above, with a Gaussian smearing of 0.08 eV and no spin–orbit coupling. Our own script unfolds its orbitals by projecting them on the host's Bloch states. A doped cell's band edge is where most of the weight of the host's edge state has gone, so the dopant's own states may lie in the gap beyond it. Where the dopant splits degenerate states, an edge or valley is the mean of those that fold onto one k-point of the cell. Changes are from the same cell with no dopant, and an edge's own shift is against the mean potential at the cores of the host's atoms beyond the dopant's neighbours. A share on an atom is that of the weight within all the atoms' spheres. Carriers count as free where over half of their orbital (or 35%, if that gives a whole number of them) lies on the host's few states nearest the edge, or nearly all on its nearest dozen, and the edge itself holds some. Two filled orbitals that share one such state evenly count as one. The plane waves reach 430 eV, with the PAW files O_GW, S_GW and Zn_GW. The array folds host states near the conduction edge onto each other, and the dopant's self-consistent potential mixes them. The scattering potential is the root-mean-square matrix element between those that first become nearly level, about 0.54 eV from the edge and 0.40 Å⁻¹ apart, times the cell's volume. Where a second band is nearly level at the same wavevector, the mean includes the element with it too, which may be zero by symmetry. In the Born approximation the rate of scattering between them goes as its square. It isn't a mobility, and says nothing of scattering between other states. It's left out where the dopant mixes them strongly with further levels.", "known_error": "For 11 isovalent dopants in tetrahedral hosts and In₂O₃, HSE06's change of gap, with the lattice free, always had the measured sign, and a median error of 0.02 eV, or 18% (15 to 34% in the meta-GGAs). It missed our check on the differences between one host's dopants. In our tests on F in ZnO and Al in Si, a cutoff of 620 eV with finer grids moved the meta-GGAs' change of gap, Fermi level and mass by at most 1%. For Al in 54 atoms of Si, a finer k-mesh moved HSE06's by 3%, 1% and under 1%. The array's shape matters. For 147 dopants in two shapes of cell, scaled to one concentration, r²SCAN's change of gap differed by a median of 0.012 eV (28% of it), and for one in ten by over 0.04 eV, or more than its own size.", "r²SCAN, a meta-GGA": {"k_mesh": "3×3×3, through Γ", "spin": "It was run without spin.", "outcome": "It gives no free carriers.", "undoped_gap_eV": 1.232, "gap_change_eV": 0.022, "conduction_edge": {"shift_eV": 0.049, "weight_kept_percent": 99, "on_the_dopant_percent": 0.7}, "valence_edge": {"shift_eV": 0.027, "weight_kept_percent": 96, "on_the_dopant_percent": 3.3}, "gap_between_the_cell's_filled_and_empty_bands_at_the_k_points_run_eV": 1.242, "conduction_band_at_the_level_that_one_electron_for_each_dopant_would_reach": {"slope_over_the_undoped_band's": 1.0, "with_only_the_seven_nearest_put_down_to_the_array": 1.0, "with_the_array's_own_slowing": 1.0, "weight_kept_percent": 98, "on_the_dopant_percent": 0.8, "mostly_in_its_shell": "p", "on_the_replaced_atom_when_undoped_percent": 0.8}, "scattering_potential_for_electrons_eV_ang3": 44.0}, "TASK, a meta-GGA made for band gaps": {"k_mesh": "3×3×3, through Γ", "spin": "It was run without spin.", "outcome": "It gives no free carriers.", "undoped_gap_eV": 2.066, "gap_change_eV": 0.022, "conduction_edge": {"shift_eV": 0.049, "weight_kept_percent": 99, "on_the_dopant_percent": 0.7}, "valence_edge": {"shift_eV": 0.026, "weight_kept_percent": 97, "on_the_dopant_percent": 2.7}, "gap_between_the_cell's_filled_and_empty_bands_at_the_k_points_run_eV": 2.079, "conduction_band_at_the_level_that_one_electron_for_each_dopant_would_reach": {"slope_over_the_undoped_band's": 1.0, "with_only_the_seven_nearest_put_down_to_the_array": 1.0, "with_the_array's_own_slowing": 1.0, "weight_kept_percent": 98, "on_the_dopant_percent": 0.8, "mostly_in_its_shell": "s", "on_the_replaced_atom_when_undoped_percent": 0.7}, "scattering_potential_for_electrons_eV_ang3": 57.0}, "LAK, a meta-GGA made for gaps and bonding": {"k_mesh": "3×3×3, through Γ", "spin": "It was run without spin.", "outcome": "It gives no free carriers.", "undoped_gap_eV": 1.463, "gap_change_eV": 0.029, "conduction_edge": {"shift_eV": 0.053, "weight_kept_percent": 99, "on_the_dopant_percent": 0.7}, "valence_edge": {"shift_eV": 0.024, "weight_kept_percent": 97, "on_the_dopant_percent": 2.8}, "gap_between_the_cell's_filled_and_empty_bands_at_the_k_points_run_eV": 1.482, "conduction_band_at_the_level_that_one_electron_for_each_dopant_would_reach": {"slope_over_the_undoped_band's": 1.0, "with_only_the_seven_nearest_put_down_to_the_array": 1.0, "with_the_array's_own_slowing": 1.0, "weight_kept_percent": 98, "on_the_dopant_percent": 0.8, "mostly_in_its_shell": "p", "on_the_replaced_atom_when_undoped_percent": 0.7}, "scattering_potential_for_electrons_eV_ang3": 51.0}, "no_result": {"HSE06": "It wasn't run in this cell."}, "agreement": "The methods agree on the number of free carriers. At the undoped lattice the gap widens in r²SCAN, TASK and LAK."}, "run_times": ["PBEsol relaxation of a doped cell in VASP, 6 runs (72 atoms): 530 to 997 s each on 8 vCPUs (AMD EPYC).", "r²SCAN relaxation of a doped cell in VASP, 3 runs (72 to 144 atoms): 958 to 7,172 s each on 32 vCPUs (AMD EPYC).", "r²SCAN bands of the doped cell in VASP (144 atoms): 2,880 s on 32 vCPUs (AMD EPYC).", "r²SCAN bands of the undoped cell in VASP (144 atoms): 1,694 s on 32 vCPUs (AMD EPYC).", "TASK bands of the doped cell in VASP (144 atoms): 2,523 s on 32 vCPUs (AMD EPYC).", "TASK bands of the undoped cell in VASP (144 atoms): 2,910 s on 32 vCPUs (Intel Xeon).", "LAK bands of the doped cell in VASP (144 atoms): 3,248 s on 32 vCPUs (AMD EPYC).", "LAK bands of the undoped cell in VASP (144 atoms): 3,335 s on 32 vCPUs (AMD EPYC).", "r²SCAN stress of the doped cell in VASP (144 atoms): 5,106 s on 32 vCPUs (AMD EPYC).", "r²SCAN stress of the undoped cell in VASP (144 atoms): 1,878 s on 32 vCPUs (Intel Xeon)."]}